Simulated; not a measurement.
{"material": "amorphous Nb₀.₈Ta₀.₂O₂.₁₄N₀.₂₄ on Si", "family": "amorphous insulators on silicon, germanium and other cubic channels", "design": {"channel": "Si", "host": "Nb", "guest": "Ta", "share": 0.2, "nitrogen": 0.1}, "what": "one periodic stack of amorphous Nb₀.₈Ta₀.₂O₂.₁₄N₀.₂₄ and Si(001), with two interfaces", "formula": "Nb27Ta7N10O86Si88", "method": "A stack is periodic, with two abrupt interfaces on Si(001), and has no native oxide, interlayer, hydrogen or fixed charge. The insulator has just enough extra anions to take the electrons of the faces' cut bonds. The insulator was melted and quenched between the faces by the learned potential PET-MAD, with every mass set to 25 u, under restraints that keep the channel whole, its back bonds free of anions, the anions apart and the film unpolarised. Then r²SCAN relaxed it for up to about eight steps at one k-point, with the channel's inner planes held, and lined up the two sides by the potentials at their atoms. The insulator's edges are medians over 6 cells of the glass alone, which PET-MAD quenched and r²SCAN relaxed. They are from PBE0 with 1/ε∞ of exact exchange, in one snapshot of PET-MAD's zero-point and 300 K vibrations. The channel's edges are HSE06's at r²SCAN's lattice, with the valence edge raised as spin–orbit coupling raises r²SCAN's. The code is our DFT code, but for the channel's lattice and spin–orbit shift and the glass's ε∞, which are VASP's.", "check_against_measurements": {"summary": "This method failed its check, against internal photoemission from one group on 12 channels and photoemission from seven groups on silicon. Between channels, a change in the insulator's conduction edge over the channel's valence edge was 0.68 eV off (root mean square), where 0.5 was allowed and predicting no change gives 0.70. A change of insulator was 0.69 eV off for electrons, against 0.64, and 0.87 for holes, against 0.92. Without silica, both were about twice as far off as predicting no change. Against internal photoemission, the conduction edges of insulators other than silica lay 0.5 eV too low on silicon, on average, and 0.5 eV too high on germanium. Barriers for holes were 0.7 eV too high on average, and Al₂O₃'s and HfO₂'s on silicon 0.9 to 2.3 eV too high. Nine of the alloy channels weren't compared, SiGe among them. The channel's gap, which the barrier for electrons subtracts, is unchecked, as are the density, the permittivity and the bonds.", "properties": {}}, "caveats": ["The potential feels no long-range field, and it sets where the ions near the interface end up, and so the interface's dipole. Melting eight pairs again in r²SCAN moved their mean barriers by up to 0.7 eV, and the standard errors leave that out.", "A stack has a gap if r²SCAN gives it over 0.3 eV at its one k-point. The others are averaged in, and the mean is unsound if they are the majority.", "By our own rule, a cell is partly crystallised if its cations' strongest Bragg peak is over half a perfect crystal's. Glassy ones have 0.15 to 0.4 of it, and some lie between.", "The hybrid's gaps of these glasses can miss those of real films by about 2 eV either way. Silica's is 9.9 eV against a measured 8.9 (Afanas'ev and Stesmans, 2000)."], "this_stack": {"electron_barrier_ev": null, "hole_barrier_ev": null, "r2scan_gap_at_one_k_point_ev": 0.119}, "mean_of_all_stacks": {"electron_barrier_ev": null, "hole_barrier_ev": null, "percent_with_a_gap": 20.0}, "partly_crystallised": false, "strongest_bragg_peak_of_the_cations": 0.241, "mean_atom_of_the_channel_faces": {"bonds_to_insulator_anions": 2.062, "bonds_to_insulator_cations": 0.0, "bonds_along_the_face": 0.0, "share_with_under_four_bonds": 0.0}, "largest_force_left_ev_angstrom": 0.113, "quench_ps": 14.4, "structure_from_learned_potential": {"lattice_angstrom": [[10.88, 0.0, 0.0], [0.0, 10.88, 0.0], [0.0, 0.0, 34.92]], "sites_fractional": [["Si", 0.0228, 0.015, 0.3922], ["Si", 0.2256, 0.227, 0.3876], ["Si", 0.0203, 0.5201, 0.3909], ["Si", 0.2328, 0.7225, 0.3923], ["Si", 0.5118, 0.0383, 0.394], ["Si", 0.7318, 0.2326, 0.3871], ["Si", 0.5255, 0.5214, 0.3882], ["Si", 0.7237, 0.7367, 0.3937], ["Si", 0.1223, 0.3766, 0.3512], ["Si", 0.3748, 0.1283, 0.3494], ["Si", 0.1302, 0.873, 0.3533], ["Si", 0.3759, 0.6243, 0.3514], ["Si", 0.6279, 0.3774, 0.3491], ["Si", 0.8785, 0.1201, 0.3519], ["Si", 0.6158, 0.8812, 0.3555], ["Si", 0.8734, 0.6317, 0.354], ["Si", 0.9981, 0.2498, 0.3122], ["Si", 0.2514, 0.9974, 0.3122], ["Si", 0.0007, 0.7526, 0.3134], ["Si", 0.2514, 0.4988, 0.3122], ["Si", 0.4998, 0.2534, 0.311], ["Si", 0.7479, 0.997, 0.3136], ["Si", 0.4992, 0.7537, 0.3132], ["Si", 0.7551, 0.5041, 0.3122], ["Si", 0.125, 0.125, 0.2726], ["Si", 0.375, 0.375, 0.2726], ["Si", 0.125, 0.625, 0.2726], ["Si", 0.375, 0.875, 0.2726], ["Si", 0.625, 0.125, 0.2726], ["Si", 0.875, 0.375, 0.2726], ["Si", 0.625, 0.625, 0.2726], ["Si", 0.875, 0.875, 0.2726], ["Si", 0.0, 0.0, 0.2337], ["Si", 0.25, 0.25, 0.2337], ["Si", 0.0, 0.5, 0.2337], ["Si", 0.25, 0.75, 0.2337], ["Si", 0.5, 0.0, 0.2337], ["Si", 0.75, 0.25, 0.2337], ["Si", 0.5, 0.5, 0.2337], ["Si", 0.75, 0.75, 0.2337], ["Si", 0.125, 0.375, 0.1947], ["Si", 0.375, 0.125, 0.1947], ["Si", 0.125, 0.875, 0.1947], ["Si", 0.375, 0.625, 0.1947], ["Si", 0.625, 0.375, 0.1947], ["Si", 0.875, 0.125, 0.1947], ["Si", 0.625, 0.875, 0.1947], ["Si", 0.875, 0.625, 0.1947], ["Si", 0.0, 0.25, 0.1558], ["Si", 0.25, 0.0, 0.1558], ["Si", 0.0, 0.75, 0.1558], ["Si", 0.25, 0.5, 0.1558], ["Si", 0.5, 0.25, 0.1558], ["Si", 0.75, 0.0, 0.1558], ["Si", 0.5, 0.75, 0.1558], ["Si", 0.75, 0.5, 0.1558], ["Si", 0.125, 0.125, 0.1168], ["Si", 0.375, 0.375, 0.1168], ["Si", 0.125, 0.625, 0.1168], ["Si", 0.375, 0.875, 0.1168], ["Si", 0.625, 0.125, 0.1168], ["Si", 0.875, 0.375, 0.1168], ["Si", 0.625, 0.625, 0.1168], ["Si", 0.875, 0.875, 0.1168], ["Si", 0.9949, 0.0036, 0.0762], ["Si", 0.2494, 0.2511, 0.0778], ["Si", 0.9914, 0.5079, 0.0816], ["Si", 0.2482, 0.7513, 0.0777], ["Si", 0.4948, 0.0057, 0.0791], ["Si", 0.748, 0.2517, 0.0756], ["Si", 0.5025, 0.4984, 0.0757], ["Si", 0.747, 0.7517, 0.0776], ["Si", 0.1111, 0.3792, 0.0456], ["Si", 0.3803, 0.1333, 0.0379], ["Si", 0.1227, 0.8786, 0.0386], ["Si", 0.3719, 0.6222, 0.0386], ["Si", 0.6287, 0.3801, 0.0331], ["Si", 0.8645, 0.1204, 0.0346], ["Si", 0.613, 0.8758, 0.0412], ["Si", 0.8716, 0.6238, 0.0412], ["Si", 0.9658, 0.2878, 0.0049], ["Si", 0.2649, 0.9943, 0.0026], ["Si", 0.0229, 0.7206, 0.0043], ["Si", 0.2195, 0.5108, 0.0056], ["Si", 0.5275, 0.2248, 0.9948], ["Si", 0.7171, 0.0001, 0.998], ["Si", 0.4681, 0.7753, 0.0017], ["Si", 0.745, 0.4681, 0.9802], ["O", 0.0328, 0.2035, 0.5681], ["Ta", 0.6639, 0.1655, 0.6099], ["Nb", 0.377, 0.1678, 0.4637], ["O", 0.1245, 0.6219, 0.402], ["Nb", 0.5806, 0.4614, 0.6478], ["Nb", 0.5672, 0.3463, 0.907], ["O", 0.5093, 0.5541, 0.6071], ["N", 0.2829, 0.1305, 0.5084], ["O", 0.506, 0.6778, 0.754], ["Nb", 0.7136, 0.484, 0.816], ["O", 0.4753, 0.4578, 0.4271], ["O", 0.0856, 0.2207, 0.8074], ["O", 0.3657, 0.6921, 0.8932], ["O", 0.3145, 0.6271, 0.5441], ["O", 0.4763, 0.8879, 0.8336], ["O", 0.3358, 0.4793, 0.7461], ["O", 0.8637, 0.6247, 0.9006], ["O", 0.0962, 0.681, 0.7675], ["O", 0.498, 0.741, 0.9572], ["Nb", 0.8115, 0.7511, 0.9383], ["Nb", 0.4647, 0.0548, 0.8557], ["O", 0.9783, 0.732, 0.8436], ["Ta", 0.9065, 0.8988, 0.8495], ["Nb", 0.8558, 0.3913, 0.4665], ["O", 0.2226, 0.0655, 0.9642], ["O", 0.8085, 0.0106, 0.5003], ["N", 0.6651, 0.6522, 0.8227], ["O", 0.7224, 0.1374, 0.7456], ["O", 0.1498, 0.6325, 0.4883], ["O", 0.6272, 0.6244, 0.4025], ["O", 0.8072, 0.8524, 0.8905], ["O", 0.6358, 0.8805, 0.777], ["O", 0.9711, 0.461, 0.4312], ["N", 0.6136, 0.4369, 0.7693], ["Nb", 0.8135, 0.5545, 0.6922], ["N", 0.9124, 0.2605, 0.4962], ["Ta", 0.9912, 0.5639, 0.8687], ["O", 0.0423, 0.9725, 0.8688], ["O", 0.4313, 0.5415, 0.6774], ["O", 0.5434, 0.188, 0.8829], ["Nb", 0.3078, 0.7121, 0.4874], ["O", 0.6227, 0.1103, 0.9838], ["O", 0.7826, 0.2991, 0.4257], ["O", 0.7451, 0.4816, 0.6416], ["Nb", 0.9827, 0.3613, 0.797], ["O", 0.0718, 0.4392, 0.7593], ["O", 0.7796, 0.1603, 0.5686], ["Nb", 0.9364, 0.6931, 0.7847], ["O", 0.0305, 0.4712, 0.9181], ["O", 0.9462, 0.7712, 0.5033], ["N", 0.9747, 0.9543, 0.4338], ["O", 0.7657, 0.7913, 0.4361], ["O", 0.2684, 0.9995, 0.5861], ["O", 0.9264, 0.6357, 0.6582], ["O", 0.6922, 0.4612, 0.4783], ["O", 0.359, 0.8801, 0.9872], ["Ta", 0.019, 0.622, 0.5228], ["O", 0.2833, 0.701, 0.7143], ["Nb", 0.6977, 0.0317, 0.7881], ["O", 0.1628, 0.5975, 0.8647], ["O", 0.5694, 0.3107, 0.6198], ["O", 0.7469, 0.6171, 0.9689], ["O", 0.3146, 0.1256, 0.8448], ["Nb", 0.1078, 0.0285, 0.9219], ["Nb", 0.2142, 0.9993, 0.5328], ["O", 0.2035, 0.8681, 0.9223], ["O", 0.548, 0.0359, 0.6035], ["O", 0.2581, 0.3796, 0.8922], ["Nb", 0.3695, 0.8221, 0.9241], ["O", 0.6434, 0.5882, 0.6959], ["N", 0.8354, 0.395, 0.7125], ["O", 0.0936, 0.4563, 0.5396], ["O", 0.4443, 0.9626, 0.9033], ["Nb", 0.1856, 0.5617, 0.7342], ["O", 0.2865, 0.4004, 0.8253], ["Nb", 0.7054, 0.3145, 0.736], ["O", 0.2845, 0.2682, 0.4286], ["Nb", 0.3254, 0.534, 0.859], ["Nb", 0.3149, 0.6818, 0.6614], ["O", 0.4602, 0.6237, 0.4832], ["Nb", 0.5338, 0.7449, 0.8048], ["Ta", 0.0706, 0.612, 0.6287], ["O", 0.961, 0.7594, 0.9624], ["O", 0.5637, 0.1042, 0.8108], ["O", 0.6309, 0.1302, 0.4001], ["O", 0.2477, 0.4238, 0.9685], ["O", 0.4031, 0.6315, 0.8217], ["O", 0.8754, 0.3979, 0.9884], ["O", 0.8057, 0.0353, 0.8306], ["N", 0.1225, 0.1976, 0.8968], ["O", 0.6762, 0.3978, 0.8593], ["O", 0.0521, 0.2505, 0.9689], ["Nb", 0.3784, 0.5069, 0.5729], ["O", 0.1355, 0.5356, 0.6858], ["O", 0.2925, 0.7562, 0.4338], ["Ta", 0.8729, 0.8847, 0.4686], ["O", 0.6933, 0.4054, 0.9401], ["O", 0.123, 0.1247, 0.4], ["O", 0.7405, 0.1388, 0.6526], ["O", 0.039, 0.009, 0.5249], ["O", 0.2584, 0.5721, 0.6196], ["O", 0.8913, 0.8588, 0.792], ["O", 0.3568, 0.0732, 0.6603], ["Nb", 0.5009, 0.5226, 0.7323], ["N", 0.8982, 0.5329, 0.8161], ["O", 0.8166, 0.319, 0.7892], ["O", 0.8962, 0.5263, 0.5041], ["O", 0.7454, 0.8938, 0.9654], ["N", 0.4369, 0.035, 0.4365], ["O", 0.8531, 0.647, 0.7398], ["O", 0.9718, 0.012, 0.946], ["O", 0.2885, 0.3528, 0.5817], ["O", 0.1304, 0.6243, 0.9912], ["O", 0.0466, 0.4333, 0.6187], ["O", 0.4674, 0.4697, 0.8903], ["Nb", 0.1154, 0.3482, 0.578], ["O", 0.4876, 0.2847, 0.9534], ["Ta", 0.5252, 0.4567, 0.4804], ["Nb", 0.9067, 0.1311, 0.5302], ["Nb", 0.1945, 0.2605, 0.85], ["O", 0.4991, 0.2818, 0.4793], ["O", 0.5747, 0.3593, 0.7001], ["O", 0.482, 0.4446, 0.5348], ["O", 0.4105, 0.8112, 0.643], ["Nb", 0.3928, 0.979, 0.6231], ["O", 0.027, 0.6596, 0.5778], ["Nb", 0.1362, 0.3493, 0.9316], ["N", 0.2948, 0.8616, 0.5115], ["O", 0.1558, 0.7523, 0.6484], ["O", 0.0369, 0.3913, 0.8498]]}, "structure_after_r2scan": {"lattice_angstrom": [[10.88, 0.0, 0.0], [0.0, 10.88, 0.0], [0.0, 0.0, 34.92]], "sites_fractional": [["Si", 0.0237, 0.0122, 0.3903], ["Si", 0.2247, 0.2244, 0.3866], ["Si", 0.0219, 0.5186, 0.389], ["Si", 0.2335, 0.7208, 0.39], ["Si", 0.5114, 0.0366, 0.3924], ["Si", 0.7322, 0.2281, 0.385], ["Si", 0.527, 0.52, 0.3864], ["Si", 0.7256, 0.7339, 0.3931], ["Si", 0.1232, 0.3745, 0.3505], ["Si", 0.3744, 0.1272, 0.3488], ["Si", 0.1316, 0.872, 0.3522], ["Si", 0.3768, 0.6224, 0.3504], ["Si", 0.6291, 0.3759, 0.3483], ["Si", 0.8785, 0.1167, 0.3508], ["Si", 0.617, 0.8791, 0.3557], ["Si", 0.8735, 0.6299, 0.3537], ["Si", 0.9977, 0.2485, 0.3117], ["Si", 0.2513, 0.9974, 0.3114], ["Si", 0.0005, 0.7514, 0.3129], ["Si", 0.2507, 0.4978, 0.3115], ["Si", 0.4993, 0.2526, 0.3106], ["Si", 0.7466, 0.9952, 0.3129], ["Si", 0.5003, 0.7534, 0.3128], ["Si", 0.7551, 0.5037, 0.3116], ["Si", 0.125, 0.125, 0.2726], ["Si", 0.375, 0.375, 0.2726], ["Si", 0.125, 0.625, 0.2726], ["Si", 0.375, 0.875, 0.2726], ["Si", 0.625, 0.125, 0.2726], ["Si", 0.875, 0.375, 0.2726], ["Si", 0.625, 0.625, 0.2726], ["Si", 0.875, 0.875, 0.2726], ["Si", 0.0, 0.0, 0.2337], ["Si", 0.25, 0.25, 0.2337], ["Si", 0.0, 0.5, 0.2337], ["Si", 0.25, 0.75, 0.2337], ["Si", 0.5, 0.0, 0.2337], ["Si", 0.75, 0.25, 0.2337], ["Si", 0.5, 0.5, 0.2337], ["Si", 0.75, 0.75, 0.2337], ["Si", 0.125, 0.375, 0.1947], ["Si", 0.375, 0.125, 0.1947], ["Si", 0.125, 0.875, 0.1947], ["Si", 0.375, 0.625, 0.1947], ["Si", 0.625, 0.375, 0.1947], ["Si", 0.875, 0.125, 0.1947], ["Si", 0.625, 0.875, 0.1947], ["Si", 0.875, 0.625, 0.1947], ["Si", 0.0, 0.25, 0.1558], ["Si", 0.25, 0.0, 0.1558], ["Si", 0.0, 0.75, 0.1558], ["Si", 0.25, 0.5, 0.1558], ["Si", 0.5, 0.25, 0.1558], ["Si", 0.75, 0.0, 0.1558], ["Si", 0.5, 0.75, 0.1558], ["Si", 0.75, 0.5, 0.1558], ["Si", 0.125, 0.125, 0.1168], ["Si", 0.375, 0.375, 0.1168], ["Si", 0.125, 0.625, 0.1168], ["Si", 0.375, 0.875, 0.1168], ["Si", 0.625, 0.125, 0.1168], ["Si", 0.875, 0.375, 0.1168], ["Si", 0.625, 0.625, 0.1168], ["Si", 0.875, 0.875, 0.1168], ["Si", 0.9964, 0.0028, 0.0765], ["Si", 0.2526, 0.2484, 0.0778], ["Si", 0.9936, 0.5055, 0.0806], ["Si", 0.2503, 0.7495, 0.0785], ["Si", 0.498, 0.0034, 0.0785], ["Si", 0.7495, 0.2504, 0.0748], ["Si", 0.5043, 0.4958, 0.0759], ["Si", 0.7508, 0.7482, 0.0771], ["Si", 0.1155, 0.3751, 0.0452], ["Si", 0.3825, 0.1309, 0.0369], ["Si", 0.1237, 0.8751, 0.0397], ["Si", 0.3741, 0.6211, 0.0392], ["Si", 0.6291, 0.3783, 0.0323], ["Si", 0.8702, 0.1197, 0.0337], ["Si", 0.6188, 0.8739, 0.0404], ["Si", 0.8676, 0.615, 0.0382], ["Si", 0.9744, 0.2847, 0.0032], ["Si", 0.2661, 0.9877, 0.0038], ["Si", 0.0255, 0.7175, 0.0055], ["Si", 0.2228, 0.5101, 0.0064], ["Si", 0.5328, 0.2226, 0.9944], ["Si", 0.7223, 0.9995, 0.9971], ["Si", 0.4714, 0.7733, 0.0026], ["Si", 0.764, 0.486, 0.9874], ["O", 0.0514, 0.1762, 0.5626], ["Ta", 0.6688, 0.1608, 0.6082], ["Nb", 0.3751, 0.1647, 0.4627], ["O", 0.1243, 0.622, 0.4002], ["Nb", 0.5973, 0.463, 0.6461], ["Nb", 0.5919, 0.3501, 0.9101], ["O", 0.5237, 0.553, 0.6058], ["N", 0.2769, 0.1173, 0.5063], ["O", 0.5289, 0.68, 0.7543], ["Nb", 0.7404, 0.4801, 0.8157], ["O", 0.4762, 0.4521, 0.4249], ["O", 0.1168, 0.2204, 0.8062], ["O", 0.3829, 0.6926, 0.893], ["O", 0.322, 0.6084, 0.542], ["O", 0.5286, 0.8845, 0.8381], ["O", 0.3649, 0.4792, 0.7452], ["O", 0.8935, 0.6314, 0.8994], ["O", 0.1234, 0.6768, 0.7648], ["O", 0.5029, 0.7386, 0.9581], ["Nb", 0.8271, 0.7581, 0.9367], ["Nb", 0.4988, 0.0599, 0.8588], ["O", 0.0027, 0.7282, 0.8403], ["Ta", 0.9304, 0.8949, 0.8458], ["Nb", 0.8612, 0.3835, 0.4636], ["O", 0.2196, 0.0558, 0.9653], ["O", 0.8058, 0.0017, 0.4975], ["N", 0.694, 0.6493, 0.8229], ["O", 0.7357, 0.1347, 0.7423], ["O", 0.1599, 0.6088, 0.4845], ["O", 0.6266, 0.6232, 0.4019], ["O", 0.8292, 0.8537, 0.8863], ["O", 0.6572, 0.8767, 0.7744], ["O", 0.9773, 0.4568, 0.4299], ["N", 0.6412, 0.4345, 0.7676], ["Nb", 0.8369, 0.5457, 0.6902], ["N", 0.9117, 0.2506, 0.4948], ["Ta", 0.0143, 0.5626, 0.8677], ["O", 0.0659, 0.9703, 0.8645], ["O", 0.4535, 0.5378, 0.677], ["O", 0.5845, 0.1815, 0.8846], ["Nb", 0.3091, 0.7023, 0.4844], ["O", 0.6277, 0.109, 0.9825], ["O", 0.791, 0.2897, 0.4235], ["O", 0.7614, 0.486, 0.6389], ["Nb", 0.0089, 0.3553, 0.7956], ["O", 0.0961, 0.4354, 0.7577], ["O", 0.7845, 0.1512, 0.567], ["Nb", 0.9637, 0.6861, 0.7821], ["O", 0.0492, 0.4653, 0.9158], ["O", 0.9615, 0.7544, 0.5002], ["N", 0.9776, 0.9469, 0.4318], ["O", 0.7717, 0.7849, 0.4357], ["O", 0.2676, 0.9885, 0.584], ["O", 0.959, 0.6113, 0.657], ["O", 0.6992, 0.4578, 0.4727], ["O", 0.362, 0.8767, 0.9872], ["Ta", 0.0295, 0.606, 0.5196], ["O", 0.3033, 0.6981, 0.7114], ["Nb", 0.7143, 0.0296, 0.7852], ["O", 0.1853, 0.597, 0.8633], ["O", 0.5827, 0.3114, 0.6185], ["O", 0.7568, 0.6268, 0.9643], ["O", 0.3535, 0.1361, 0.8455], ["Nb", 0.1217, 0.0274, 0.9192], ["Nb", 0.2053, 0.9889, 0.5311], ["O", 0.2143, 0.8642, 0.9204], ["O", 0.5456, 0.038, 0.6026], ["O", 0.2772, 0.3859, 0.8915], ["Nb", 0.3797, 0.8225, 0.9247], ["O", 0.6645, 0.587, 0.6944], ["N", 0.8589, 0.3862, 0.7084], ["O", 0.1014, 0.4326, 0.5341], ["O", 0.4508, 0.9654, 0.9034], ["Nb", 0.2132, 0.5534, 0.7325], ["O", 0.3172, 0.4038, 0.8247], ["Nb", 0.7267, 0.3104, 0.7335], ["O", 0.2834, 0.2647, 0.4281], ["Nb", 0.3504, 0.5367, 0.8599], ["Nb", 0.3325, 0.672, 0.6591], ["O", 0.4637, 0.6173, 0.4814], ["Nb", 0.5632, 0.7453, 0.807], ["Ta", 0.0962, 0.5871, 0.6241], ["O", 0.972, 0.7672, 0.9632], ["O", 0.584, 0.1011, 0.8096], ["O", 0.6293, 0.1296, 0.3991], ["O", 0.2606, 0.4269, 0.9687], ["O", 0.4302, 0.6335, 0.8222], ["O", 0.8827, 0.3907, 0.9863], ["O", 0.831, 0.0305, 0.8248], ["N", 0.1577, 0.1956, 0.8959], ["O", 0.7028, 0.3962, 0.8588], ["O", 0.0606, 0.2515, 0.9662], ["Nb", 0.3967, 0.4949, 0.5703], ["O", 0.1721, 0.5207, 0.6838], ["O", 0.2937, 0.753, 0.432], ["Ta", 0.8824, 0.8758, 0.4678], ["O", 0.7001, 0.4168, 0.9439], ["O", 0.1213, 0.1234, 0.3993], ["O", 0.7474, 0.1316, 0.6502], ["O", 0.0321, 0.9896, 0.5183], ["O", 0.2801, 0.5521, 0.6181], ["O", 0.9184, 0.8496, 0.7879], ["O", 0.3486, 0.056, 0.6592], ["Nb", 0.531, 0.5279, 0.7325], ["N", 0.9228, 0.5268, 0.8148], ["O", 0.8431, 0.3141, 0.7861], ["O", 0.9014, 0.5126, 0.5036], ["O", 0.754, 0.8997, 0.9625], ["N", 0.4352, 0.0343, 0.4351], ["O", 0.8767, 0.6354, 0.7381], ["O", 0.9766, 0.0173, 0.9377], ["O", 0.307, 0.3397, 0.575], ["O", 0.1305, 0.6194, 0.9911], ["O", 0.0737, 0.4108, 0.6131], ["O", 0.492, 0.4698, 0.8902], ["Nb", 0.1339, 0.3234, 0.5709], ["O", 0.4969, 0.2806, 0.9516], ["Ta", 0.5325, 0.4523, 0.4772], ["Nb", 0.906, 0.1178, 0.5272], ["Nb", 0.2243, 0.2652, 0.8491], ["O", 0.4963, 0.2803, 0.4788], ["O", 0.5999, 0.3551, 0.698], ["O", 0.5081, 0.444, 0.5335], ["O", 0.4223, 0.8029, 0.639], ["Nb", 0.3928, 0.9711, 0.6206], ["O", 0.0446, 0.6388, 0.575], ["Nb", 0.1562, 0.348, 0.9317], ["N", 0.2826, 0.8467, 0.5108], ["O", 0.1748, 0.7339, 0.6438], ["O", 0.0642, 0.3896, 0.8477]]}, "definitions": "The barrier for holes is the channel's valence edge less the insulator's, and that for electrons is the insulator's conduction edge less the channel's. By our own rule, the glass's valence edge passes over one filled level for every 20 anions, which in oxides usually puts it 0.2 to 0.7 eV under the highest, and with nitrogen can put it further. Its conduction edge passes over up to as many empty levels that are spread over fewer than ten atoms.", "notes_on_the_results": {"why_null": "Most of this design's stacks have no gap, so charge can cross their interfaces and pin the line-up. The mean barriers are left null, as are those of each stack with no gap."}, "run_times": ["r²SCAN and HSE06 on the channel's crystal in our DFT code (8 atoms): 26 s on 16 vCPUs (Intel Xeon).", "melt, quench and vibrations of the glass with PET-MAD, 6 runs (101 atoms): 965 to 2,262 s each on 4 vCPUs (AMD EPYC, Intel Xeon).", "r²SCAN relaxation of the glass in our DFT code, 6 runs (101 atoms): 347 to 803 s each on 16 vCPUs (AMD EPYC, Intel Xeon).", "levels of the glass in our DFT code, once with HSE06 and twice with dielectric-dependent PBE0, 6 runs (101 atoms): 312 to 714 s each on 16 vCPUs (AMD EPYC, Intel Xeon).", "melt and quench of the insulator on the channel with PET-MAD, 10 runs (218 atoms): 472 to 1,158 s each on 16 vCPUs (AMD EPYC, Intel Xeon).", "r²SCAN relaxation of the stack in our DFT code, 10 runs (218 atoms): 178 to 556 s each on 16 vCPUs (AMD EPYC, Intel Xeon)."]}